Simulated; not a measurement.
{"formula": "Mg3HgS4", "space_group": "Pmn2_1", "property": "point defect", "of": {"defect": "Li on Hg's site"}, "method": {"name": "HSE06 supercell at one k-point, with the atoms held where r²SCAN left them after a search in PBEsol, and corrected for its size", "program": "VASP 6.6.1, with our DFT code for the band gap and the permittivities, and pydefect 0.10.1 for the correction", "known_error": "Only two deep acceptors' levels were checked, which were 0.06 and 0.13 eV deeper than measured; it binds localised holes less deeply than our study in r²SCAN, by up to 2 eV in the widest gaps."}, "notes": ["Charges from +3 to −1 were calculated, in a supercell of 48 atoms whose images lie 9.6 Å apart. There, at one mean-value k-point, away from Γ, VASP relaxed 15 defect structures with PBEsol, and then, with r²SCAN, the best at each charge that the defect held. A relaxation stops, often at its first step in the second functional, once it is predicted to gain under 4 meV more in the first or 8 meV in the second, and that gain is counted. One that runs out of steps may have up to 50 meV left. The size correction (after Kumagai and Oba) uses a static permittivity of 8.0 to 8.7 by axis.", "VASP then ran HSE06 on three of the defect's structures and on the perfect cell, with the atoms held. Those are the states that were stable in r²SCAN or might become so, and the hybrid hasn't tested any other charge. The valence-band top is the perfect cell's highest level, moved by r²SCAN's step from its k-point to the true top, and the gap of 3.2 eV is HSE06's by our DFT code. These values leave out spin–orbit coupling, which hardly changes the ground state's gap.", "This Li has no valence electron left to give once the defect's charge is −1, so at +1 the further holes are on the host's atoms. Only the nearest neighbours are listed, so longer bonds may be left out.", "The remaining notes are on the crystal's structure and ground state.", "The gap in r²SCAN is typically 20 to 30% too narrow, by our tests."], "caution": "Some of these results are doubtful; see the notes after them.", "values": {"host_band_gap_eV": 3.22, "stable_charges": null, "transition_levels": [{"charges": "+1/-1", "above_valence_band_eV": null, "below_conduction_band_eV": null}]}, "structure": {"cell": {"a": 8.114, "b": 7.025, "c": 6.585}, "sites": [["Mg", "2a", 0, 0.1684, 0], ["Mg", "4b", 0.2501, 0.6662, 0.0005], ["Hg", "2a", 0, 0.8333, 0.4975], ["S", "2a", 0, 0.1791, 0.6277], ["S", "2a", 0, 0.8351, 0.1064], ["S", "4b", 0.2413, 0.3389, 0.1282]], "relaxed_in": "r²SCAN", "starting_structure": "a calculated one from the Alexandria database"}, "ground_state": {"method": "r²SCAN", "program": "our DFT code", "energy_above_hull_meV_per_atom": 29, "magnetic_order": "none"}, "notes_on_the_results": {"notes": ["As the Fermi level rises through the gap, the defect's charge seems to go from +1 to −1. (+1/−1) isn't settled: at a charge of 0, the study in r²SCAN, with self-interaction taken out, traps its hole, and the hybrid binds it less than that study does, and by under 0.6 eV if at all, on a structure from that study. Whatever that state's energy, the charges +1 and −1 cross 0.65 eV above the valence-band top and 2.57 eV below the conduction-band bottom, so the acceptor level is at least that deep. The charge of +1 may not be stable at all, since the state at a charge of 0 may lie lower.", "Counting from the valence-band top, the study from r²SCAN's energies, in the same gap, has (+1/0) unsettled at 0.06 eV; (0/−1) at 0.96 eV. That study's energy at a charge of 0 isn't plain r²SCAN's, whose self-interaction tends to spread a carrier. The trapped hole's energy is taken from its orbital, as calculated in the same structure without that carrier.", "At a charge of −1, it has 4 S at 2.48 to 2.51 Å, where Hg had 4 S at 2.57 Å. At a charge of +1, it has 4 S at 2.34 to 2.48 Å, where Hg had 4 S at 2.57 Å, and lies 0.4 Å off the site, and 2 S atoms have moved 1.1 Å off their sites, and two S have formed a bond of 2.12 Å.", "With self-interaction taken out, the study in r²SCAN traps a hole 0.96 eV from the valence-band top, at a charge of 0. Methods can differ by half an eV or more on such a carrier, even on one structure.", "These further numbers aren't settled. A state at a charge of 0 isn't counted, since a carrier is bound less than in r²SCAN with its self-interaction taken out. If it is counted, then by HSE06's own states, at +1, 0 and −1, the metastable (0/−1) lies 0.41 eV above the valence-band top.", "HSE06 often makes so wide a gap too narrow, by a few tenths of an eV or, in the widest, by over 2 eV, so levels may lie further from one edge or both than is given, and one just inside the true gap may be missed."]}, "run_times": {"this_property": ["Our DFT code, r²SCAN single point (16 atoms, 36 k-points): 15 s on 4 vCPUs (AMD EPYC).", "Our DFT code, HSE06 single point (16 atoms, 36 k-points): 96 s on 16 vCPUs (AMD EPYC).", "Our DFT code, r²SCAN single point with band energies (16 atoms, 54 k-points, bands at 4 k-points): 17 s on 4 vCPUs (AMD EPYC).", "Our DFT code, r²SCAN DFPT Γ-point phonons, permittivity and Born charges with their ground state (16 atoms, 48 k-points, further k-points of its own for the field's response): 66 s on 16 vCPUs (AMD EPYC).", "pydefect, finite-size charge corrections, 24 runs: 2 to 3 s each on 4 vCPUs, summing to 52 s.", "Its runs, timed or not, include those on the perfect crystal, and the semilocal search for the defect's structures."]}}